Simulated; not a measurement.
{"formula": "Ga2TeSe4", "space_group": "I4/m", "property": "point defect", "of": {"defect": "Se vacancy"}, "method": {"name": "DD-RSH-CAM supercell at one k-point, with the atoms held where r²SCAN+rVV10 left them after a search in PBEsol, and corrected for its size", "program": "VASP 6.6.1, with our DFT code for the band gap and the permittivities, and pydefect 0.10.1 for the correction", "known_error": "Seven anion vacancies' levels were 0.2 eV from measured ones on average."}, "notes": ["Charges from +2 to −2 were calculated, in a supercell of 56 atoms whose images lie 12.4 Å apart. There, at one mean-value k-point, away from Γ, VASP relaxed 15 defect structures with PBEsol, and then, with r²SCAN+rVV10, the best at each charge that the defect held. A relaxation stops, often at its first step in the second functional, once it is predicted to gain under 4 meV more in the first or 8 meV in the second, and that gain is counted. One that runs out of steps may have up to 50 meV left. The size correction (after Kumagai and Oba) uses a static permittivity of 10 to 23 by axis.", "VASP then ran DD-RSH-CAM on four of the defect's structures and on the perfect cell, with the atoms held. Those are the states that were stable in r²SCAN or might become so, and the hybrid hasn't tested any other charge. The valence-band top is the perfect cell's highest level, moved by r²SCAN's step from its k-point to the true top, and the gap of 2.3 eV is DD-RSH-CAM's by our DFT code. These values leave out spin–orbit coupling, which hardly changes the ground state's gap. DD-RSH-CAM's share of exact exchange falls from 100% at short range to 11% at long range, which is the inverse of the crystal's electronic permittivity, and is half way between at 0.4 Å.", "Only the nearest neighbours are listed, so longer bonds may be left out.", "The remaining notes are on the crystal's structure and ground state.", "The gap in r²SCAN+rVV10 is typically 20 to 30% too narrow, by our tests."], "values": {"host_band_gap_eV": 2.3, "stable_charges": [2, 0, -1], "transition_levels": [{"charges": "+2/0", "above_valence_band_eV": 0.58, "below_conduction_band_eV": 1.72}, {"charges": "0/-1", "above_valence_band_eV": 0.86, "below_conduction_band_eV": 1.44}]}, "structure": {"cell": {"a": 7.509, "c": 6.402}, "sites": [["Ga", "4d", 0, 0.5, 0.25], ["Te", "2a", 0, 0, 0], ["Se", "8h", 0.1769, 0.3329, 0]], "relaxed_in": "r²SCAN+rVV10", "starting_structure": "a calculated one, made by putting other elements into a structure from the Materials Project or the Crystallography Open Database and relaxing it with the learned potential PET-OMat"}, "ground_state": {"method": "r²SCAN+rVV10", "program": "our DFT code", "energy_above_hull_meV_per_atom": 0, "magnetic_order": "none"}, "notes_on_the_results": {"notes": ["As the Fermi level rises through the gap, the defect's charge goes from +2 to 0, then −1. (+2/0) lies 0.58 eV above the valence-band top and 1.72 eV below the conduction-band bottom. It takes more than one electron at once (negative U), and there the charge +1 lies 0.64 eV higher. (0/−1) lies 0.86 eV above the valence-band top and 1.44 eV below the conduction-band bottom.", "Counting from the valence-band top, the study from r²SCAN+rVV10's energies, in HSE06's gap of 2.2 eV, has (+2/0) at 0.40 eV; (0/−1) at 0.57 eV. That puts (+2/0) 1.80 eV and (0/−1) 1.63 eV below HSE06's conduction-band bottom.", "At a charge of 0, one Te atom nearby moves 1.3 Å towards the site, and then has 2 Se at 2.72 to 3.28 Å and 2 Ga at 2.78 Å. At a charge of −1, with one unpaired electron and 58% of the atoms' spin on one Te, one Te atom nearby moves 2.8 Å, into the empty site, and then has 2 Ga at 2.59 Å. At a charge of +2, one Ga atom nearby moves 1.1 Å away from the site, and then has 4 Se at 2.36 to 2.76 Å, while one other Ga atom moves 1.0 Å away from the site."]}, "run_times": {"this_property": ["Our DFT code, r²SCAN DFPT permittivity and Born charges with their ground state (7 atoms, 96 k-points, further k-points of its own for the field's response): 13 s on 16 vCPUs (AMD EPYC).", "Our DFT code, RPA@r²SCAN dielectric matrix at one q-point with its ground state (7 atoms, 3 k-points, 753 empty bands, 150 eV screening cutoff): 17 s on 16 vCPUs (Intel Xeon).", "Our DFT code, DD-RSH-CAM single point (7 atoms, 45 k-points): 4.8 min on 16 vCPUs (Intel Xeon).", "Our DFT code, DD-RSH-CAM's screened stand-in single point with band energies (7 atoms, 45 k-points, bands at 8 k-points): 5.2 min on 16 vCPUs (Intel Xeon).", "Our DFT code, r²SCAN single point, 2 runs (7 atoms): 6 s (45 k-points) and 11 s (6×6×6 k-mesh) on 4 vCPUs (AMD EPYC).", "Our DFT code, r²SCAN single point with band energies, 3 runs (7 atoms, 45 k-points): from 6 s to 9 s (both of those: bands at 45 k-points) on 4 vCPUs (AMD EPYC), summing to 24 s.", "Our DFT code, HSE06 single point with band energies (7 atoms, 45 k-points, bands at 8 k-points): 3.1 min on 16 vCPUs (Intel Xeon).", "Our DFT code, r²SCAN single point with band energies (7 atoms, 108 k-points, bands at 4 k-points): 7 s on 4 vCPUs (Intel Xeon).", "Our DFT code, r²SCAN DFPT Γ-point phonons, permittivity and Born charges with their ground state (7 atoms, 96 k-points, further k-points of its own for the field's response): 39 s on 16 vCPUs (Intel Xeon).", "pydefect, finite-size charge corrections, 19 runs: 2 to 3 s each on 4 vCPUs (AMD EPYC), summing to 45 s.", "Its runs, timed or not, include those on the perfect crystal, and the semilocal search for the defect's structures."]}}